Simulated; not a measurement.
{"formula": "Tl2Ag2ZrSe4", "space_group": "C2/m", "property": "electric field gradients and quadrupole couplings", "method": {"name": "r²SCAN+rVV10", "program": "dft", "known_error": "In our tests on 74 crystals, 83 quadrupole couplings of various elements lay typically 10% from the measured ones, and within 25% four times in five, though small ones can be far off."}, "notes": ["The gradients are for atoms at rest. Vzz is the tensor's principal value of largest size. A coupling is the size of eQVzz/h, for the isotope's tabulated quadrupole moment Q (Stone, IAEA, INDC(NDS)-0833, 2021). A site's number counts its element's sites in the structure's order.", "Spin–orbit coupling is left out, which can move the gradients at and beside Tl. In our tests it moved some heavy elements' by next to nothing, and Bi's in Bi₂Se₃ by over half.", "We haven't compared a gradient at Tl with measurement, so the known error doesn't cover it.", "The remaining notes are on the crystal's structure and ground state.", "r²SCAN+rVV10 puts Cu's and Ag's filled d levels too high, so such a compound's gap is typically 0.6 to 1.1 eV too narrow, and can close."], "caution": "Some of these results are doubtful; see the notes after them.", "values": {"sites": {"Tl": {"Vzz_1e21_V_per_m2": -4.66, "asymmetry": 0.26}, "Ag": {"Vzz_1e21_V_per_m2": -1.53, "asymmetry": 0.24}, "Zr": {"Vzz_1e21_V_per_m2": 3.91, "asymmetry": 0.87, "Vzz_axis": "at 63° to its shortest bond (to Se)", "isotope": "91Zr", "quadrupole_coupling_size_MHz": 16.6, "highest_NQR_line_MHz": 4.49}, "Se1": {"Vzz_1e21_V_per_m2": 12.0, "asymmetry": 0.28}, "Se2": {"Vzz_1e21_V_per_m2": 6.02, "asymmetry": 0.61}}}, "structure": {"cell": {"a": 15.23, "b": 4.007, "c": 7.853, "beta": 111.12}, "sites": [["Tl", "4i", 0.1391, 0, 0.5794], ["Ag", "4i", 0.3197, 0, 0.0308], ["Zr", "2a", 0, 0, 0], ["Se", "4i", 0.1899, 0, 0.2047], ["Se", "4i", 0.4961, 0, 0.2361]], "relaxed_in": "r²SCAN+rVV10", "starting_structure": "a calculated one from the Alexandria database"}, "ground_state": {"method": "r²SCAN+rVV10", "program": "dft", "energy_above_hull_meV_per_atom": 18, "magnetic_order": "none"}, "notes_on_the_results": {"notes": ["Where the asymmetry is near 1, Vzz's sign and axis say little."]}, "run_times": {"this_property": ["r²SCAN+rVV10 single point with electric field gradients (9 atoms, 200 k-points): 13 s on 16 vCPUs (Intel Xeon)."]}}